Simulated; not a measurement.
{"formula": "HgIn2ZrBr6", "space_group": "R3", "property": "electric field gradients and quadrupole couplings", "method": {"name": "r²SCAN+rVV10", "program": "dft", "known_error": "These runs use's own PAW data, which differ from the ground state's."}, "notes": ["The gradients are for atoms at rest. Vzz is the tensor's principal value of largest size. A coupling is the size of eQVzz/h, for the isotope's tabulated quadrupole moment Q (Stone, IAEA, INDC(NDS)-0833, 2021). A site's number counts its element's sites in the structure's order.", "Spin–orbit coupling is left out, which can move the gradients at and beside Hg and In. In our tests it moved some heavy elements' by next to nothing, and Bi's in Bi₂Se₃ by over half.", "We haven't compared a gradient at Hg with measurement, so the known error doesn't cover it.", "The remaining notes are on the crystal's structure and ground state.", "The gap of a halide in r²SCAN+rVV10 is typically 25 to 35% too narrow, by our tests."], "caution": "Some of these results are doubtful; see the notes after them.", "structure": {"cell": {"a": 7.42, "c": 23.278}, "sites": [["Hg", "3a", 0, 0, 0], ["In", "3a", 0, 0, 0.1415], ["In", "3a", 0, 0, 0.671], ["Zr", "3a", 0, 0, 0.5028], ["Br", "9b", 0.0827, 0.3221, 0.4393], ["Br", "9b", 0.0875, 0.7394, 0.237]], "relaxed_in": "r²SCAN+rVV10", "starting_structure": "a calculated one from the Alexandria database"}, "values": {"sites": {"Hg": {"Vzz_1e21_V_per_m2": -4.03, "asymmetry": 0.0, "Vzz_axis": "along c (towards a neighbouring In)", "isotope": "201Hg", "quadrupole_coupling_size_MHz": 37.7, "highest_NQR_line_MHz": 18.9}, "In1": {"Vzz_1e21_V_per_m2": -2.25, "asymmetry": 0.0, "isotope": "115In", "quadrupole_coupling_size_MHz": 42.0, "highest_NQR_line_MHz": 7.0}, "In2": {"Vzz_1e21_V_per_m2": -3.99, "asymmetry": 0.0, "isotope": "115In", "quadrupole_coupling_size_MHz": 74.4, "highest_NQR_line_MHz": 12.4}, "Zr": {"Vzz_1e21_V_per_m2": -0.31, "asymmetry": 0.0, "isotope": "91Zr", "quadrupole_coupling_size_MHz": 1.3, "highest_NQR_line_MHz": 0.389}, "Br1": {"Vzz_1e21_V_per_m2": 12.9, "asymmetry": 0.97, "isotope": "79Br", "quadrupole_coupling_size_MHz": 96.6, "highest_NQR_line_MHz": 55.4}, "Br2": {"Vzz_1e21_V_per_m2": -14.1, "asymmetry": 0.22, "isotope": "79Br", "quadrupole_coupling_size_MHz": 106, "highest_NQR_line_MHz": 53.2}}}, "ground_state": {"method": "r²SCAN+rVV10", "program": "dft", "energy_above_hull_meV_per_atom": 93, "magnetic_order": "none"}, "notes_on_the_results": {"notes": ["Where the asymmetry is near 1, Vzz's sign and axis say little."]}, "run_times": {"this_property": ["r²SCAN+rVV10 single point with electric field gradients (10 atoms, 100 k-points): 30 s on 4 vCPUs (Intel Xeon)."]}}